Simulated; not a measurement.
{"formula": "Ca4IrO6", "space_group": "R-3c", "property": "vacancy", "of": {"defect": "Ca vacancy", "site": ["Ca", "6a", 0, 0, 0.25], "charge": 0}, "method": {"name": "r²SCAN supercell, relaxed in a fixed cell", "program": "dft", "known_error": "In 25 pure metals the vacancy's energy was 0.3 eV from the measured one on average and up to 1.1 eV off; no alloy or metallic compound was checked, and of magnetic compounds only two oxides, whose O vacancies were 0.3 and 0.9 eV too high."}, "notes": ["It is in a ferromagnetic supercell of 88 atoms that repeats every 11.1 Å.", "In the compound the chemical potential of Ca is at most its element's, and wherever it is lower, the vacancy costs less by as much.", "An element's sites are numbered in the order in which the structure lists them.", "The values leave out spin–orbit coupling.", "The remaining notes are on the crystal's structure and ground state.", "The ground state's two gaps alone don't show whether spin–orbit coupling has inverted the bands.", "Without a U, r²SCAN can turn an insulating oxide or halide with moments into a metal.", "The magnetic orders were compared without spin–orbit coupling, which is strong on Ir, and can change which is lowest.", "r²SCAN can give a metal moments that are too large, or that the real one lacks, and can choose the wrong order."], "caution": "The crystal's structure or ground state is in some doubt; see the notes after the results.", "structure": {"cell": {"a": 9.328, "c": 11.144}, "sites": [["Ca", "6a", 0, 0, 0.25], ["Ca", "18e", 0.3615, 0, 0.25], ["Ir", "6b", 0, 0, 0], ["O", "36f", 0.0321, 0.1918, 0.3959]], "relaxed_in": "r²SCAN", "starting_structure": "a measured one from the Crystallography Open Database"}, "values": {"formation_energy_with_its_atom_put_in_its_element_eV": 5.22, "the_same_with_no_atom_moved_eV": 6.21, "element_as": "fcc Ca (space group Fm-3m)", "change_of_net_moment_muB": 2.0}, "ground_state": {"method": "r²SCAN", "program": "dft", "energy_above_hull_meV_per_atom": 30, "magnetic_order": "ferromagnetic", "kind_of_order_is_decided_in_this_method": false}, "notes_on_the_results": {"notes": ["Of the sites that DFT relaxed, the cheapest is Ca1.", "Relaxing moves the nearest atoms: 6 O by 0.06 Å outwards on average.", "A learned potential (PET-OMat) gave DFT its first guess, and found no other low minimum by pushing the atoms around this vacancy. Further sites were relaxed only with that potential, which puts Ca2 and another Ca2 higher, though it can misrank them.", "The remaining notes are on the crystal's structure and ground state.", "The magnetic order is undecided, since the lowest states are too close to rank with confidence.", "A distortion to a lower symmetry strains the crystal by up to 1.0% and shifts atoms by up to 0.03 Å, which is averaged out in the structure that is given."]}, "run_times": {"this_property": ["The learned potential PET-OMat, relaxations of a supercell with a vacancy (87 atoms, 3 defect positions): 45 s on 16 vCPUs (Intel Xeon).", "r²SCAN relaxation in a fixed cell, 2 runs (16 k-points, spin-polarised): 3.1 min (88 atoms, 5 steps) and 3.7 min (87 atoms, 8 steps) on 16 vCPUs (AMD EPYC).", "r²SCAN single point, 3 runs (spin-polarised): from 12 s (22 atoms, 64 k-points) to 4.2 min (87 atoms, 16 k-points) on 16 vCPUs, summing to 5.4 min.", "r²SCAN single point (87 atoms, 150 k-points, spin-polarised): 7.6 min on 32 vCPUs (AMD EPYC).", "Together these used 7.5 vCPU-hours.", "Its runs, timed or not, include those on the perfect crystal, but not any shared ones behind its element's energy."]}}